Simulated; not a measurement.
{"material": "amorphous Ta₅₃Si₂₅Sr₂₂ oxide", "family": "amorphous high-κ oxides", "design": {"base": "Ta", "second": "Sr", "second_percent": 22, "third": "Si", "third_percent": 25, "fourth": null, "fourth_percent": 0, "nitrogen": 0}, "nominal_atomic_percent": {"O": 67.16, "Si": 8.21, "Sr": 7.22, "Ta": 17.41}, "method": "One cell of this glass, which learned potentials quenched from the melt and DFT then relaxed. One cell's values scatter about the glass's. Springs kept the hot anions from pairing. So fast a quench leaves more disorder than a real glass has, and the composition may really crystallise or unmix. VASP then calculated the cells in r²SCAN+rVV10 at one k-point, without spin. A cell counts as relaxed if no force is over 0.15 eV/Å. A learned potential proposes how the ions follow a strain or a field, and directions in which it slides are pinned. That can leave one cell's modulus a fifth too high. The moduli are Voigt's averages, an upper bound. Neighbours are counted within 1.32 times the cation's usual distance to its three nearest anions, and their means are over the cations. The mean bond length averages each kind of bond's median. The formation energy is from the elements' crystals and molecules, whose runs had their own cutoff and k-meshes, with no correction. The electrons' responses are plain r²SCAN's. The spectrum is of independent electrons on a finer mesh, with the empty bands raised by HSE06's shift. Tauc's line is fitted where α is 30,000 to 200,000 per cm, and no gap is given where it ends well below the cells' lowest transitions. The index is at 633 nm, from ε∞ in a finite field, with that spectrum's dispersion.", "check_against_measurements": {"summary": "Against measurements on dense films and bulk glasses of oxides and oxynitrides, this method's mean error, and its root-mean-square error in a change, were: density 1% low and 5% (45 cases); Young's modulus 18% low and 21% (29 cases); index 1% high and 3% (34 cases); dielectric constant κ 3% low and 37% (76 cases); Tauc gap 13% low and 23% (31 cases, and 1 with no value). Over amorphous materials of all sorts, they were 1% high and 2% for 50 bond lengths, and 1% high and 13% for 53 coordination numbers. No formation energy or thermal conductivity was compared.", "properties": {"density": {"bar": "met", "least_change_taken_as_resolved": "12%"}, "Young's modulus": {"bar": "missed, with an error in a change of 21% (23% among films), against a bar of 11% and 64% for predicting no change", "least_change_taken_as_resolved": "26%"}, "refractive index": {"bar": "missed, with an error in a change of 4.1% among films, against a bar of 3.5% and 19% for predicting no change", "least_change_taken_as_resolved": "7%"}, "dielectric constant κ": {"bar": "missed, with an error in a change of 37% (45% among films), against a bar of 15% and 90% for predicting no change", "least_change_taken_as_resolved": "57%"}, "Tauc gap": {"bar": "missed, with an error in a change of 23%, against a bar of 9% and 39% for predicting no change", "least_change_taken_as_resolved": "26%"}, "mean bond length": {"bar": "missed, with an error in a change of 2.7% among films, against a bar of 2% and 22% for predicting no change", "least_change_taken_as_resolved": "4%"}, "mean coordination number": {"bar": "missed, with an error in a change of 13% (15% among films), against a bar of 10% and 69% for predicting no change", "least_change_taken_as_resolved": "17%"}}}, "atoms_in_the_cell": {"O": 69, "Si": 8, "Sr": 8, "Ta": 18}, "density_g_per_cm3": 5.671, "youngs_modulus_gpa": 54.656, "mean_coordination": 5.5, "mean_bond_length_angstrom": 2.112, "formation_energy_ev_per_atom": -3.095, "bulk_modulus_gpa": 34.029, "shear_modulus_gpa": 22.176, "failures": [], "structure_from_the_learned_potential": {"cubic_cell_side_angstrom": 11.688, "positions_angstrom": {"O": [[5.602, 5.878, 11.576], [8.907, 10.086, 0.399], [6.489, 10.223, 1.527], [1.098, 3.182, 10.769], [0.833, 11.565, 2.271], [0.078, 11.051, 5.476], [2.611, 10.257, 9.053], [5.868, 6.658, 3.919], [5.215, 10.988, 10.022], [7.709, 4.496, 10.612], [8.396, 8.829, 2.725], [4.217, 7.638, 1.815], [10.838, 6.243, 7.451], [3.173, 7.861, 4.417], [0.831, 5.97, 4.73], [6.645, 6.819, 6.557], [0.265, 9.874, 7.935], [6.49, 11.252, 3.968], [4.996, 5.199, 8.35], [5.631, 2.674, 8.968], [2.933, 7.693, 11.313], [0.993, 2.931, 6.381], [10.179, 3.488, 10.65], [3.982, 7.472, 6.944], [8.619, 11.26, 8.358], [8.066, 2.243, 0.164], [2.069, 5.296, 7.01], [0.224, 6.8, 0.4], [9.546, 8.466, 7.858], [10.265, 7.026, 2.389], [9.852, 7.813, 4.791], [2.7, 0.3, 0.17], [6.482, 1.236, 1.877], [4.371, 11.401, 2.334], [8.345, 2.071, 9.42], [3.474, 5.393, 4.947], [7.585, 4.218, 2.368], [7.228, 7.969, 0.468], [4.664, 8.168, 9.288], [1.103, 2.783, 1.692], [6.499, 9.123, 7.901], [4.546, 10.515, 6.93], [10.986, 9.494, 3.177], [0.49, 11.397, 10.054], [3.78, 2.798, 11.635], [11.151, 8.674, 10.081], [7.21, 1.017, 6.5], [3.057, 3.513, 9.133], [10.619, 2.088, 7.796], [2.611, 2.996, 4.207], [9.416, 11.643, 3.558], [9.96, 4.984, 4.969], [2.701, 5.137, 11.142], [11.186, 1.042, 0.235], [8.067, 10.121, 5.691], [7.163, 6.916, 9.41], [9.962, 2.535, 2.027], [7.849, 2.078, 4.05], [8.29, 3.549, 6.899], [1.253, 0.52, 7.603], [1.131, 7.09, 9.2], [9.311, 6.367, 11.662], [1.253, 9.576, 0.276], [10.958, 4.715, 1.357], [9.633, 0.867, 6.037], [3.677, 5.189, 2.078], [0.88, 7.853, 6.523], [11.607, 1.546, 4.415], [4.158, 3.188, 6.806]], "Si": [[2.706, 3.543, 10.745], [10.515, 6.207, 1.027], [7.839, 9.296, 1.232], [8.6, 3.162, 10.61], [9.856, 8.352, 3.239], [1.209, 10.98, 8.657], [5.948, 11.49, 2.446], [4.54, 3.602, 8.378]], "Sr": [[5.596, 9.101, 5.294], [7.478, 4.907, 4.968], [4.112, 9.812, 0.461], [0.263, 4.123, 8.568], [0.042, 3.792, 3.623], [9.614, 11.554, 10.494], [3.288, 1.907, 2.159], [5.705, 1.498, 10.91]], "Ta": [[11.425, 8.091, 8.231], [8.207, 9.719, 7.491], [8.086, 2.524, 2.157], [11.397, 2.924, 0.546], [8.012, 0.375, 4.904], [5.658, 6.936, 8.079], [1.013, 11.462, 0.321], [4.159, 6.539, 3.429], [10.904, 6.412, 5.553], [11.265, 11.355, 3.703], [2.462, 6.903, 6.03], [11.634, 1.213, 6.338], [3.882, 6.209, 0.461], [4.494, 9.97, 8.659], [7.447, 6.348, 11.115], [8.623, 1.921, 7.506], [1.045, 7.944, 10.936], [2.678, 3.765, 5.838]]}}, "structure_relaxed_by_dft": {"cubic_cell_side_angstrom": 11.568, "positions_angstrom": {"O": [[5.578, 5.738, 11.422], [8.79, 10.017, 0.224], [6.419, 10.28, 1.409], [1.089, 3.093, 10.588], [1.016, 11.498, 2.243], [0.255, 10.835, 5.313], [2.269, 9.595, 8.881], [5.835, 6.517, 3.961], [4.792, 10.743, 9.889], [7.683, 4.533, 10.242], [8.288, 8.841, 2.617], [4.232, 7.458, 1.807], [10.673, 6.274, 7.325], [3.158, 7.79, 4.377], [0.84, 6.08, 4.662], [6.768, 6.833, 6.522], [11.451, 10.041, 7.859], [6.477, 11.133, 3.923], [5.101, 5.034, 8.154], [5.678, 2.512, 8.866], [2.929, 7.59, 11.27], [0.951, 2.839, 6.428], [10.028, 3.44, 10.558], [3.959, 7.408, 6.892], [8.294, 11.025, 8.274], [7.727, 2.429, 0.18], [1.958, 5.259, 6.948], [0.19, 7.011, 0.524], [9.353, 8.338, 7.936], [10.069, 6.896, 2.468], [9.716, 7.914, 4.76], [2.945, 0.436, 0.209], [6.217, 1.358, 1.952], [4.263, 11.193, 2.51], [8.309, 1.895, 9.402], [3.439, 5.322, 4.978], [7.431, 4.297, 2.448], [7.08, 7.941, 0.425], [4.6, 7.878, 9.293], [1.123, 2.665, 1.638], [6.141, 9.032, 7.747], [4.143, 10.393, 6.878], [10.916, 9.399, 2.978], [0.812, 11.477, 9.899], [3.801, 2.947, 11.525], [11.12, 8.831, 10.004], [7.184, 1.062, 6.398], [3.112, 3.444, 8.988], [10.624, 1.688, 7.898], [2.475, 3.016, 4.221], [9.382, 11.515, 3.479], [9.858, 4.998, 4.868], [2.565, 5.145, 10.941], [11.07, 0.977, 0.209], [7.923, 9.988, 5.661], [7.156, 6.988, 9.28], [9.791, 2.6, 1.926], [7.829, 2.076, 4.019], [8.557, 3.455, 6.97], [1.527, 0.366, 7.39], [0.893, 6.94, 9.189], [9.23, 6.314, 0.003], [1.421, 9.642, 0.231], [11.02, 4.73, 1.292], [9.609, 0.686, 6.019], [3.652, 5.028, 2.093], [0.894, 7.935, 6.559], [11.481, 1.508, 4.4], [4.195, 3.052, 6.686]], "Si": [[2.674, 3.544, 10.575], [10.443, 6.199, 1.059], [7.733, 9.286, 1.12], [8.434, 3.129, 10.462], [9.722, 8.334, 3.164], [1.203, 10.79, 8.488], [5.83, 11.417, 2.461], [4.603, 3.455, 8.255]], "Sr": [[5.284, 9.216, 5.172], [7.417, 4.801, 5.073], [4.067, 9.64, 0.552], [0.011, 4.081, 8.48], [0.066, 3.758, 3.58], [9.852, 11.156, 10.114], [3.387, 2.019, 2.203], [5.519, 1.324, 10.814]], "Ta": [[11.247, 8.11, 8.169], [7.941, 9.471, 7.426], [7.9, 2.606, 2.14], [11.263, 2.867, 0.511], [8.024, 0.338, 4.828], [5.638, 6.83, 7.972], [1.217, 11.518, 0.288], [4.139, 6.405, 3.44], [10.746, 6.459, 5.446], [11.268, 11.23, 3.585], [2.393, 6.879, 5.98], [0.05, 1.045, 6.303], [3.854, 6.032, 0.458], [4.247, 9.64, 8.536], [7.382, 6.314, 10.96], [8.617, 1.752, 7.501], [1.102, 7.962, 10.823], [2.633, 3.7, 5.886]]}}, "run_times": ["melt and quench on the learned potential PET-MAD-S 1.6 (with VASP's single points, to correct its pressure), 6 runs (101 to 104 atoms): 6,668 to 9,608 s each on 4 vCPUs (AMD EPYC, Intel Xeon).", "r²SCAN+rVV10 relaxation in VASP, 6 runs (101 to 104 atoms): 601 to 1,865 s each on 16 vCPUs (AMD EPYC, Intel Xeon).", "r²SCAN response to a field in VASP, 4 runs (101 to 104 atoms): 1,218 to 4,539 s each on 16 vCPUs (AMD EPYC, Intel Xeon).", "r²SCAN+rVV10 force constants in VASP, 4 runs (101 to 104 atoms): 576 to 825 s each on 16 vCPUs (AMD EPYC).", "r²SCAN+rVV10 elastic constants in VASP, 6 runs (101 to 104 atoms): 961 to 1,936 s each on 16 vCPUs (AMD EPYC, Intel Xeon).", "HSE06 levels in VASP, 4 runs (101 to 104 atoms): 282 to 322 s each on 16 vCPUs (AMD EPYC, Intel Xeon).", "r²SCAN optical spectrum in VASP, 4 runs (101 to 104 atoms): 757 to 1,254 s each on 16 vCPUs (AMD EPYC).", "r²SCAN response to a field in VASP (again, by damped steps, as the Born charges had missed their sum rule) (104 atoms): 2,985 s on 16 vCPUs (AMD EPYC)."]}